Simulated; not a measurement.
{"material": "amorphous Si₇₈Mg₂₂ oxide", "family": "silicate glasses and oxynitrides", "design": {"base": "Si", "second": "Mg", "second_percent": 22, "third": null, "third_percent": 0, "fourth": null, "fourth_percent": 0, "nitrogen": 0}, "nominal_atomic_percent": {"Mg": 7.91, "O": 64.03, "Si": 28.06}, "method": "One cell of this glass, which learned potentials quenched from the melt and DFT then relaxed. One cell's values scatter about the glass's. Springs kept the hot anions from pairing. So fast a quench leaves more disorder than a real glass has, and the composition may really crystallise or unmix. VASP then calculated the cells in r²SCAN+rVV10 at one k-point, without spin. A cell counts as relaxed if no force is over 0.15 eV/Å. A learned potential proposes how the ions follow a strain or a field, and directions in which it slides are pinned. That can leave one cell's modulus a fifth too high. The moduli are Voigt's averages, an upper bound. Neighbours are counted within 1.32 times the cation's usual distance to its three nearest anions, and their means are over the cations. The mean bond length averages each kind of bond's median. The formation energy is from the elements' crystals and molecules, whose runs had their own cutoff and k-meshes, with no correction. The electrons' responses are plain r²SCAN's. The spectrum is of independent electrons on a finer mesh, with the empty bands raised by HSE06's shift. Tauc's line is fitted where α is 30,000 to 200,000 per cm, and no gap is given where it ends well below the cells' lowest transitions. The index is at 633 nm, from ε∞ in a finite field, with that spectrum's dispersion.", "check_against_measurements": {"summary": "Against measurements on dense films and bulk glasses of oxides and oxynitrides, this method's mean error, and its root-mean-square error in a change, were: density 1% low and 5% (45 cases); Young's modulus 18% low and 21% (29 cases); index 1% high and 3% (34 cases); dielectric constant κ 3% low and 37% (76 cases); Tauc gap 13% low and 23% (31 cases, and 1 with no value). Over amorphous materials of all sorts, they were 1% high and 2% for 50 bond lengths, and 1% high and 13% for 53 coordination numbers. No formation energy or thermal conductivity was compared.", "properties": {"density": {"bar": "met", "least_change_taken_as_resolved": "12%"}, "Young's modulus": {"bar": "missed, with an error in a change of 21% (23% among films), against a bar of 11% and 64% for predicting no change", "least_change_taken_as_resolved": "26%"}, "refractive index": {"bar": "missed, with an error in a change of 4.1% among films, against a bar of 3.5% and 19% for predicting no change", "least_change_taken_as_resolved": "7%"}, "dielectric constant κ": {"bar": "missed, with an error in a change of 37% (45% among films), against a bar of 15% and 90% for predicting no change", "least_change_taken_as_resolved": "57%"}, "Tauc gap": {"bar": "missed, with an error in a change of 23%, against a bar of 9% and 39% for predicting no change", "least_change_taken_as_resolved": "26%"}, "mean bond length": {"bar": "missed, with an error in a change of 2.7% among films, against a bar of 2% and 22% for predicting no change", "least_change_taken_as_resolved": "4%"}, "mean coordination number": {"bar": "missed, with an error in a change of 13% (15% among films), against a bar of 10% and 69% for predicting no change", "least_change_taken_as_resolved": "17%"}}}, "atoms_in_the_cell": {"Mg": 8, "O": 64, "Si": 28}, "density_g_per_cm3": 2.277, "youngs_modulus_gpa": 59.726, "mean_coordination": 4.083, "mean_bond_length_angstrom": 1.721, "formation_energy_ev_per_atom": -2.931, "static_dielectric_constant": 4.373, "refractive_index": 1.483, "tauc_gap_ev": 6.626, "bulk_modulus_gpa": 45.134, "shear_modulus_gpa": 23.341, "electronic_dielectric_constant": 2.175, "hse06_gap_between_levels_at_gamma_ev": 5.631, "failures": [], "structure_from_the_learned_potential": {"cubic_cell_side_angstrom": 11.373, "positions_angstrom": {"Mg": [[2.187, 5.181, 6.184], [6.674, 6.556, 10.866], [3.522, 8.503, 10.423], [7.552, 6.996, 7.991], [4.968, 5.949, 5.805], [5.843, 7.317, 2.362], [0.522, 7.401, 1.052], [8.699, 9.332, 6.895]], "O": [[7.859, 11.21, 2.634], [11.242, 7.875, 5.402], [7.181, 8.058, 9.703], [4.26, 2.118, 3.621], [0.698, 5.571, 2.134], [10.147, 4.181, 1.288], [6.432, 10.325, 11.063], [1.306, 10.137, 1.305], [10.344, 2.464, 8.461], [6.532, 5.561, 6.836], [5.646, 7.358, 4.414], [8.3, 1.186, 7.371], [4.92, 6.966, 0.554], [5.98, 9.459, 2.105], [10.17, 5.558, 6.062], [9.225, 0.458, 9.707], [0.414, 0.945, 5.985], [0.523, 8.369, 2.904], [9.29, 1.784, 1.811], [8.19, 3.773, 7.868], [4.254, 1.189, 9.042], [9.537, 6.222, 2.871], [2.259, 0.091, 10.529], [3.206, 5.039, 11.195], [3.379, 6.487, 6.938], [4.852, 9.279, 9.293], [2.396, 8.761, 4.721], [10.034, 7.673, 0.791], [2.767, 0.785, 1.789], [6.761, 1.394, 9.501], [2.753, 11.067, 6.068], [9.973, 10.356, 6.001], [2.781, 2.18, 5.738], [6.791, 9.798, 4.558], [9.711, 2.953, 5.916], [10.299, 10.625, 2.041], [1.688, 6.296, 4.35], [11.028, 1.961, 11.157], [3.895, 4.448, 5.189], [0.836, 3.918, 6.106], [7.453, 6.761, 1.296], [0.542, 10.647, 4.043], [9.556, 7.633, 7.501], [8.375, 8.574, 2.814], [2.303, 8.879, 7.319], [2.497, 7.311, 9.396], [1.858, 1.211, 8.104], [2.542, 2.667, 10.309], [6.875, 5.435, 9.324], [7.027, 8.318, 6.61], [7.357, 10.352, 8.542], [9.868, 0.817, 4.128], [5.109, 3.258, 10.443], [5.314, 0.653, 1.548], [3.879, 10.062, 0.58], [2.377, 7.523, 0.579], [5.65, 3.28, 7.967], [0.848, 6.62, 7.392], [3.932, 3.004, 1.26], [10.726, 4.119, 3.894], [4.633, 9.257, 5.964], [3.348, 5.834, 2.334], [2.168, 3.734, 3.501], [8.887, 2.881, 10.732]], "Si": [[4.121, 1.647, 2.088], [9.841, 2.75, 0.673], [9.952, 1.9, 9.908], [6.752, 4.504, 8.02], [7.88, 0.493, 8.782], [6.382, 9.446, 9.616], [2.69, 1.277, 9.468], [2.029, 5.281, 3.089], [10.751, 6.94, 6.684], [5.452, 2.269, 9.207], [2.316, 7.33, 7.85], [3.669, 3.509, 11.123], [3.05, 9.497, 6.039], [8.881, 7.328, 1.824], [3.318, 3.104, 4.542], [1.103, 7.87, 4.397], [7.329, 9.765, 3.058], [10.54, 5.011, 2.602], [2.51, 11.009, 0.693], [10.831, 11.333, 5.135], [0.311, 10.006, 2.593], [3.437, 6.342, 0.76], [6.016, 8.623, 5.407], [5.446, 10.517, 0.934], [9.356, 0.439, 2.665], [10.766, 4.129, 5.538], [9.133, 2.601, 7.351], [1.939, 1.024, 6.478]]}}, "structure_relaxed_by_dft": {"cubic_cell_side_angstrom": 11.35, "positions_angstrom": {"Mg": [[2.186, 5.167, 6.186], [6.673, 6.539, 10.851], [3.537, 8.482, 10.407], [7.542, 6.974, 7.976], [4.963, 5.946, 5.79], [5.816, 7.292, 2.364], [0.516, 7.399, 1.017], [8.674, 9.317, 6.916]], "O": [[7.826, 11.191, 2.61], [11.21, 7.862, 5.396], [7.184, 8.033, 9.687], [4.26, 2.099, 3.626], [0.711, 5.567, 2.117], [10.12, 4.197, 1.272], [6.436, 10.295, 11.041], [1.301, 10.098, 1.303], [10.337, 2.457, 8.423], [6.524, 5.548, 6.816], [5.636, 7.353, 4.409], [8.286, 1.174, 7.346], [4.914, 6.971, 0.532], [5.958, 9.427, 2.103], [10.149, 5.543, 6.046], [9.222, 0.455, 9.685], [0.396, 0.958, 5.962], [0.507, 8.339, 2.894], [9.272, 1.796, 1.8], [8.182, 3.763, 7.846], [4.239, 1.178, 9.029], [9.528, 6.22, 2.883], [2.246, 0.087, 10.513], [3.2, 5.031, 11.185], [3.38, 6.484, 6.914], [4.85, 9.267, 9.265], [2.385, 8.747, 4.708], [10.003, 7.662, 0.787], [2.758, 0.772, 1.795], [6.75, 1.376, 9.484], [2.728, 11.052, 6.056], [9.946, 10.327, 6.005], [2.775, 2.185, 5.741], [6.767, 9.796, 4.553], [9.681, 2.945, 5.879], [10.274, 10.617, 2.015], [1.676, 6.28, 4.345], [11.02, 1.974, 11.13], [3.89, 4.447, 5.176], [0.836, 3.901, 6.102], [7.433, 6.74, 1.313], [0.526, 10.616, 4.038], [9.526, 7.61, 7.496], [8.364, 8.565, 2.823], [2.283, 8.863, 7.311], [2.524, 7.271, 9.386], [1.832, 1.208, 8.094], [2.531, 2.667, 10.288], [6.862, 5.412, 9.311], [7.005, 8.309, 6.611], [7.367, 10.316, 8.524], [9.824, 0.807, 4.118], [5.099, 3.242, 10.426], [5.305, 0.649, 1.536], [3.874, 10.031, 0.573], [2.374, 7.522, 0.583], [5.638, 3.265, 7.945], [0.85, 6.604, 7.381], [3.923, 2.996, 1.267], [10.726, 4.111, 3.875], [4.614, 9.249, 5.958], [3.363, 5.838, 2.337], [2.171, 3.723, 3.488], [8.871, 2.883, 10.693]], "Si": [[4.113, 1.636, 2.092], [9.823, 2.761, 0.661], [9.949, 1.902, 9.877], [6.744, 4.487, 8.0], [7.875, 0.486, 8.764], [6.382, 9.42, 9.595], [2.673, 1.271, 9.452], [2.035, 5.275, 3.083], [10.726, 6.923, 6.674], [5.442, 2.254, 9.188], [2.321, 7.315, 7.841], [3.66, 3.501, 11.107], [3.03, 9.485, 6.031], [8.86, 7.317, 1.834], [3.317, 3.095, 4.537], [1.092, 7.853, 4.385], [7.305, 9.749, 3.053], [10.532, 5.013, 2.591], [2.501, 10.975, 0.695], [10.793, 11.307, 5.126], [0.295, 9.98, 2.584], [3.434, 6.342, 0.757], [5.999, 8.62, 5.406], [5.438, 10.488, 0.928], [9.324, 0.445, 2.646], [10.748, 4.116, 5.518], [9.118, 2.59, 7.318], [1.917, 1.035, 6.468]]}}, "run_times": ["melt and quench on the learned potential PET-MAD-S 1.6 (with VASP's single points, to correct its pressure), 6 runs (100 atoms): 4,690 to 6,564 s each on 4 vCPUs (AMD EPYC).", "r²SCAN+rVV10 relaxation in VASP, 6 runs (100 atoms): 219 to 513 s each on 16 vCPUs (AMD EPYC, Intel Xeon).", "r²SCAN response to a field in VASP, 4 runs (100 atoms): 860 to 1,780 s each on 16 vCPUs (AMD EPYC, Intel Xeon).", "r²SCAN response to a field in VASP (again, by damped steps, as the Born charges had missed their sum rule), 2 runs (100 atoms): 1,414 to 1,898 s each on 16 vCPUs (AMD EPYC).", "r²SCAN+rVV10 force constants in VASP, 4 runs (100 atoms): 515 to 1,082 s each on 16 vCPUs (AMD EPYC).", "r²SCAN+rVV10 elastic constants in VASP, 6 runs (100 atoms): 725 to 1,249 s each on 16 vCPUs (AMD EPYC, Intel Xeon).", "HSE06 levels in VASP, 4 runs (100 atoms): 118 to 178 s each on 16 vCPUs (AMD EPYC, Intel Xeon).", "r²SCAN optical spectrum in VASP, 4 runs (100 atoms): 382 to 762 s each on 16 vCPUs (AMD EPYC)."]}